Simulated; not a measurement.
{"formula": "YZrIr2Ga4", "space_group": "Amm2", "property": "optical response and colour of a metal", "method": {"name": "r²SCAN", "program": "dft", "known_error": "In our tests on 21 metals, its reflectance near 633 nm missed the measured one by 4 percentage points in the median, but by 19 to 28 in copper, TiN and AuAl₂, and in an earlier test by 38 in VN."}, "notes": ["The spectrum is that of independent particles, without local fields or spin–orbit coupling. The free electrons' damping isn't calculated, but taken as 0.1 eV. The transitions between bands are smeared by 0.1 eV, and their lifetimes, which would smooth peaks and dips, are left out.", "A reflectance is a flat surface's at normal incidence, and the colour is that of its mirror reflection in daylight. They and ε are means over polarisations. The film is free-standing and has that mean ε, and the sunlight is AM1.5G. The sphere is far smaller than the wavelength, and a value for a range is a mean over photon energy.", "The lowest plasmon is taken as the first energy at which ε₁ rises through zero with an ε₂ under 2, or under 5 if that zero is sharp. The strongest peak of energy loss can lie far higher. Over 8 eV ε₁ often grazes zero, so the plasmon can be many eV wide, and another zero could have counted. Its energy hasn't been tested against measurement."], "structure": {"cell": {"a": 6.552, "b": 4.273, "c": 9.914}, "sites": [["Y", "2a", 0, 0, 0], ["Zr", "2b", 0.5, 0, 0.1692], ["Ir", "2a", 0, 0, 0.2877], ["Ir", "2b", 0.5, 0, 0.8829], ["Ga", "4c", 0.2032, 0, 0.7155], ["Ga", "4c", 0.3059, 0, 0.4511]], "relaxed_in": "r²SCAN", "starting_structure": "a calculated one from the Open Quantum Materials Database"}, "values": {"unscreened_plasma_energy_of_free_electrons_eV": 4.03, "least_unscreened_plasma_energy_over_polarisations_eV": 3.1, "polarisation_of_plasmon_and_onset": "along b", "lowest_plasmon_eV": 16.96, "interband_onset_eV": null, "reflectance_percent": {"450 nm": 49, "550 nm": 49, "633 nm": 53, "650 nm": 53}, "permittivity_at_633_nm": {"ε1": 0.54, "ε2": 18}, "interband_ε2": {"0.5 eV": 63, "0.75 eV": 30, "1 eV": 25, "1.25 eV": 21, "1.5 eV": 22, "2 eV": 17, "3 eV": 14, "5 eV": 9.8}, "colour_CIELAB": {"L*": 76, "a*": 2, "b*": 2, "C*": 3}, "sunlight_absorbed_by_an_opaque_piece_percent": 44, "daylight_through_a_10_nm_film_percent": 27, "width_of_hyperbolic_range_eV": 0.0, "absorption_of_a_small_sphere_in_water_um2_per_um3": {"400 to 700 nm": 16, "700 to 1350 nm": 5.5}, "mean_interband_ε2_from_800_to_2500_nm": 28}, "ground_state": {"method": "r²SCAN", "program": "dft", "energy_above_hull_meV_per_atom": 51, "magnetic_order": "none"}, "notes_on_the_results": {"notes": ["The free electrons' plasma energy is 4.03 eV (3.1 along a, 4.9 along b and 3.9 along c). The plasmon is given for light polarised along b, where the crystal conducts best. That polarisation's ε₁ first rises through zero at 2.49 eV, but with an ε₂ of 10 that is too damped to count as a plasmon. The lowest zero that is sharp, or has little loss, is the plasmon at 16.96 eV.", "For light polarised along b, the ε₂ of the transitions between bands is already over 1 at 0.3 eV, the lowest energy that is looked at, so no onset is given. A clear window, in which it stays under 1 just above the plasmon, is looked for only where the plasmon lies under 5 eV.", "At 633 nm, by axis, ε is −1.4 + 22i along a, −4.3 + 15i along b and 7.3 + 18i along c. Depending on the polarisation, it reflects 56% along a, 55% along b and 47% along c, a contrast of 9 points.", "The absorption of a small sphere of it in water has no strong, clear peak between 0.5 and 5 eV, but rises to 49 μm² per μm³ by 5 eV. The sphere's plasmon needs ε₁ near −3.5 and a small ε₂.", "From 0.91 eV to 2.49 eV, ε₁ is negative for one polarisation and positive for another, and that is the widest of several such stretches. But to count as hyperbolic it has to be larger in size than ε₂ in both, and no such range is 0.05 eV wide. Within that stretch it comes nearest at 1.44 eV, where ε is 9.9 + 29i along a, −9.3 + 19i along b and 9.5 + 20i along c."]}, "run_times": {"this_property": ["r²SCAN single point with independent-particle optics (8 atoms, 480 k-points, 240-point k-mesh for the optics, 118 bands, k·p interpolation between the k-points): 1.9 min on 4 vCPUs (AMD EPYC)."]}}